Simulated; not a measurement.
{"material": "amorphous SiO₂/largely crystalline HfO₂ with an oxide layer of 75% Tc and 25% Be", "family": "dipole layers between amorphous silica and largely crystalline hafnia", "design": {"dopant": "Be", "codopant": "Tc", "share": 75}, "added_cations_1e14_per_cm2": {"Be": 1.81, "Tc": 5.44}, "method": "Learned potentials made this structure. NEP89 quenched the two films, and PET-MAD relaxed them, and then, with every mass set to 25 u, melted the middle of the stack at 5000 K, held it at 3200 K for 4.5 ps, cooled it to 1400 K in 9 ps and then to 100 K, and relaxed it. r²SCAN at 500 eV (PAW, Γ point, dipole correction) then relaxed it for up to 12 steps, towards 0.12 eV/Å. Atoms tagged 0 stayed where the potentials put them, and those tagged 2 moved as one body. The undoped stacks' and crystalline oxides' values were calculated beforehand in the DFT code, with the same PAW files. A threshold shift is the vacuum step of a blank, which is the same stack with a layer of HfO₂, less this stack's. In trials with Tc alone, no chain of bonds joined the silica to the hafnia in 8 of 11 cells. The shift of such a cell is that of two separate faces with the oxide between them, and not of a bonded gate stack.", "check_against_measurements": "This method missed its check: for six elements, differences between mean shifts were 0.32 V off, where 0.25 was allowed and predicting no change gives 0.44. That supports a large change's direction, and not its size. The other quantities are unchecked. No measured shift was compared for Be. No measured shift was compared for Tc.", "limits": "There is no silicon channel, gate metal or fixed charge, and the layer was put at the interface by hand. The potentials have no explicit long-range electrostatics. PET-MAD's energies favour large dipoles more than r²SCAN's do, so it probably exaggerates differences between layers. The slab's free faces can set its gap. The melt's height is fixed by an assumed volume for each oxide, which the added thickness mostly repeats.", "note": "This is one small glass. Its step scatters from glass to glass by 0.6 to 1.2 V, depending on the layer, so only the mean of many is a prediction. A state's shares are as the DFT code divides it among the atoms, and another division would give other shares.", "zero_of_the_shifts": "The blank only adds HfO₂ to HfO₂, which should shift nothing, yet its vacuum step lies 0.26 ± 0.05 V from that of the stack with no layer, for an unknown cause. So the zero of these shifts is unsure by about that much, and those from the blank were mostly more negative than the measured ones.", "left_out_of_the_mean_because": "the gap was under 0.2 eV", "r2SCAN": {"vacuum_step_hafnia_less_silica_eV": -3.181, "slab_gap_eV": 0.009, "highest_filled_state_shares": {"O": 0.96, "Si": 0.03, "Hf": 0.0, "Tc": 0.0, "Be": 0.0}, "lowest_empty_state_shares": {"O": 0.46, "Si": 0.0, "Hf": 0.03, "Tc": 0.51, "Be": 0.0}, "threshold_shift_V": 1.719, "largest_force_left_eV_per_angstrom": 0.095, "dopants": {"Be": {"effective_coordination_number": 3.17, "oxygen_bond_angstrom": 1.568, "share_of_its_oxygens_on_Si": 0.14, "share_of_its_oxygens_on_Hf": 0.29}, "Tc": {"effective_coordination_number": 4.09, "oxygen_bond_angstrom": 1.743, "share_of_its_oxygens_on_Si": 0.0, "share_of_its_oxygens_on_Hf": 0.5}}, "Si_O_Si_bridges": 47, "oxygens_on_one_Si": 2, "O_O_bonds": 0}, "structure_from_the_learned_potentials": {"cell_angstrom": [10.5, 10.5, 31.0], "elements": "O Si O O O O O O O O O O O Si Si Si O O Si Si O O O O Si Si O Si Si O Si O Si O O O O Si O Si Si O O O Si O O O O O Si O O O O O O O Si O Si O Si O O Si Si Si Si O O O Hf O O Hf Hf O O O O O O O O O O O O Hf O O O Hf O Hf O O O O O O Hf O Hf O O Hf Hf Hf O O Hf O O O Hf Hf O O O O Hf O Hf Hf O Hf O Hf O Hf O O Hf Hf O O O Hf O O O Hf Tc O O O O Tc O O Be O Tc Tc O O Tc O O O O Tc O O O O O O O O O O Be", "tags": "0110011100010000110011011111000110010011100000101001011000011110001100111112112222211121222111121121222111221121222211221121212211222112221112121111111111111111111111111111111", "positions_angstrom": [[9.02, 7.674, 5.971], [8.132, 7.973, 12.008], [3.246, 7.638, 10.71], [6.569, 7.898, 8.581], [5.704, 0.952, 7.623], [3.638, 8.813, 13.143], [7.066, 6.792, 12.385], [2.662, 1.551, 9.798], [7.184, 9.766, 6.033], [5.627, 4.313, 5.405], [6.888, 3.154, 7.29], [1.284, 2.879, 11.568], [9.786, 10.264, 5.931], [10.114, 6.482, 6.309], [3.222, 9.884, 6.251], [6.782, 3.162, 5.662], [9.6, 7.64, 12.636], [1.794, 7.092, 12.861], [4.653, 4.762, 6.671], [9.652, 3.538, 5.946], [5.629, 6.128, 10.254], [0.659, 7.325, 10.484], [3.261, 10.345, 7.803], [5.799, 2.795, 9.66], [5.825, 5.873, 11.832], [1.992, 7.836, 9.687], [1.805, 9.466, 9.618], [0.414, 6.84, 12.029], [9.175, 4.836, 8.568], [6.327, 1.685, 5.171], [5.993, 0.391, 6.099], [7.13, 10.232, 9.902], [4.057, 10.324, 12.759], [0.166, 2.249, 5.804], [3.303, 5.57, 6.246], [0.156, 5.242, 12.088], [5.41, 5.811, 7.637], [2.508, 6.942, 6.663], [5.023, 10.137, 11.442], [5.665, 2.862, 11.275], [7.699, 8.865, 9.231], [2.224, 7.022, 8.256], [3.272, 8.268, 6.171], [9.987, 6.098, 7.901], [8.67, 9.215, 6.462], [1.891, 0.118, 5.63], [8.37, 7.987, 10.406], [4.352, 3.371, 7.507], [6.633, 1.614, 11.774], [10.084, 5.055, 5.499], [0.534, 0.724, 6.334], [9.893, 4.235, 9.9], [1.067, 7.062, 5.952], [2.727, 0.701, 12.332], [6.151, 4.264, 11.956], [8.748, 9.251, 8.083], [8.274, 3.358, 5.09], [9.363, 3.619, 7.529], [5.638, 2.512, 8.096], [4.084, 2.754, 11.643], [6.596, 0.004, 11.411], [4.464, 6.333, 12.606], [0.738, 4.307, 10.861], [4.597, 10.316, 5.531], [0.81, 0.624, 7.963], [6.348, 6.304, 8.837], [2.653, 2.016, 11.366], [3.291, 7.451, 12.323], [2.168, 0.381, 8.853], [7.698, 5.417, 8.832], [7.5, 9.477, 12.368], [2.024, 4.872, 10.122], [6.898, 2.17, 20.479], [7.197, 9.34, 17.961], [3.259, 8.777, 19.117], [1.961, 0.715, 25.477], [1.813, 5.458, 18.468], [5.888, 6.121, 20.406], [3.71, 7.114, 25.909], [3.71, 9.921, 25.85], [7.209, 9.923, 25.858], [7.212, 1.864, 25.908], [3.71, 4.671, 25.855], [7.139, 3.752, 22.157], [7.439, 0.878, 21.919], [0.232, 3.395, 22.174], [8.95, 4.718, 23.901], [4.6, 0.309, 18.285], [8.959, 7.439, 24.094], [8.959, 0.717, 25.48], [5.459, 9.966, 23.896], [5.24, 3.003, 14.824], [3.752, 5.78, 19.055], [5.602, 10.002, 21.778], [10.492, 8.733, 22.19], [1.96, 5.966, 25.482], [8.97, 3.4, 20.235], [7.618, 1.198, 18.942], [8.949, 9.966, 23.896], [8.811, 8.936, 19.975], [7.208, 4.674, 25.863], [5.459, 4.718, 23.901], [5.461, 0.716, 25.481], [0.172, 5.941, 22.03], [7.272, 7.564, 19.567], [5.683, 8.722, 20.154], [3.71, 1.862, 25.908], [0.211, 3.302, 24.382], [0.274, 2.496, 20.186], [2.013, 5.041, 21.832], [1.958, 4.713, 23.899], [2.13, 1.05, 19.814], [3.712, 8.551, 24.379], [1.961, 2.187, 24.09], [5.46, 7.439, 24.096], [1.958, 9.962, 23.894], [4.031, 7.467, 20.558], [10.466, 7.429, 20.664], [0.208, 9.921, 25.847], [0.211, 7.114, 25.908], [1.328, 6.967, 17.086], [10.019, 0.812, 13.894], [0.211, 8.551, 24.378], [8.538, 6.44, 20.803], [7.21, 3.307, 24.385], [8.9, 9.985, 21.843], [7.212, 7.115, 25.91], [3.711, 3.302, 24.381], [5.232, 1.148, 20.801], [9.033, 4.702, 21.774], [0.212, 1.862, 25.907], [8.959, 5.968, 25.485], [5.463, 2.189, 24.096], [7.262, 8.792, 22.255], [9.166, 0.083, 18.55], [5.461, 5.967, 25.486], [8.96, 2.19, 24.094], [0.209, 4.672, 25.853], [2.817, 2.157, 15.812], [5.229, 4.644, 21.826], [1.593, 4.114, 20.071], [1.96, 7.436, 24.092], [3.608, 3.583, 22.233], [7.21, 8.556, 24.382], [5.538, 5.085, 18.571], [3.957, 8.79, 22.103], [5.496, 3.71, 19.986], [6.777, 4.245, 17.801], [1.286, 3.979, 17.375], [3.809, 3.505, 15.672], [9.97, 2.894, 15.75], [8.843, 0.522, 16.399], [0.332, 2.859, 17.134], [10.478, 6.266, 18.884], [5.739, 10.102, 17.241], [2.175, 10.114, 18.83], [4.933, 8.907, 16.404], [8.427, 6.96, 17.955], [10.018, 7.212, 17.136], [1.952, 6.851, 20.502], [3.814, 6.078, 22.027], [4.302, 4.162, 17.265], [6.167, 0.846, 16.128], [9.078, 1.562, 15.049], [5.947, 6.744, 18.069], [3.026, 4.686, 14.785], [7.546, 1.96, 14.374], [4.928, 0.536, 13.89], [2.006, 10.433, 17.198], [9.633, 6.551, 15.655], [9.873, 0.728, 20.535], [10.403, 1.806, 18.234], [9.909, 8.948, 17.115], [0.692, 9.296, 19.298], [5.834, 1.473, 14.614]]}, "structure_after_r2SCAN": {"cell_angstrom": [10.5, 10.5, 31.0], "elements": "O Si O O O O O O O O O O O Si Si Si O O Si Si O O O O Si Si O Si Si O Si O Si O O O O Si O Si Si O O O Si O O O O O Si O O O O O O O Si O Si O Si O O Si Si Si Si O O O Hf O O Hf Hf O O O O O O O O O O O O Hf O O O Hf O Hf O O O O O O Hf O Hf O O Hf Hf Hf O O Hf O O O Hf Hf O O O O Hf O Hf Hf O Hf O Hf O Hf O O Hf Hf O O O Hf O O O Hf Tc O O O O Tc O O Be O Tc Tc O O Tc O O O O Tc O O O O O O O O O O Be", "tags": "0110011100010000110011011111000110010011100000101001011000011110001100111112112222211121222111121121222111221121222211221121212211222112221112121111111111111111111111111111111", "positions_angstrom": [[9.02, 7.674, 5.971], [8.112, 7.967, 12.004], [3.235, 7.625, 10.704], [6.569, 7.898, 8.581], [5.704, 0.952, 7.623], [3.569, 8.767, 13.132], [7.063, 6.771, 12.386], [2.668, 1.56, 9.787], [7.184, 9.766, 6.033], [5.627, 4.313, 5.405], [6.888, 3.154, 7.29], [1.308, 2.911, 11.551], [9.786, 10.264, 5.931], [10.114, 6.482, 6.309], [3.222, 9.884, 6.251], [6.782, 3.162, 5.662], [9.588, 7.65, 12.634], [1.775, 7.029, 12.847], [4.653, 4.762, 6.671], [9.652, 3.538, 5.946], [5.627, 6.125, 10.257], [0.663, 7.285, 10.474], [3.261, 10.345, 7.803], [5.784, 2.774, 9.671], [5.82, 5.855, 11.826], [1.991, 7.842, 9.674], [1.805, 9.469, 9.631], [0.385, 6.83, 12.025], [9.175, 4.836, 8.568], [6.327, 1.685, 5.171], [5.993, 0.391, 6.099], [7.079, 10.211, 9.919], [3.943, 10.292, 12.778], [0.166, 2.249, 5.804], [3.303, 5.57, 6.246], [0.087, 5.239, 12.094], [5.41, 5.811, 7.637], [2.508, 6.942, 6.663], [4.99, 10.161, 11.526], [5.662, 2.842, 11.283], [7.69, 8.871, 9.226], [2.224, 7.022, 8.256], [3.272, 8.268, 6.171], [9.987, 6.098, 7.901], [8.67, 9.215, 6.462], [1.891, 0.118, 5.63], [8.364, 7.996, 10.409], [4.352, 3.371, 7.507], [6.623, 1.598, 11.804], [10.084, 5.055, 5.499], [0.534, 0.724, 6.334], [9.888, 4.23, 9.901], [1.067, 7.062, 5.952], [2.64, 0.675, 12.296], [6.136, 4.249, 11.965], [8.748, 9.251, 8.083], [8.274, 3.358, 5.09], [9.363, 3.619, 7.529], [5.638, 2.512, 8.096], [4.083, 2.715, 11.672], [6.567, -0.006, 11.431], [4.452, 6.304, 12.602], [0.69, 4.31, 10.884], [4.597, 10.316, 5.531], [0.81, 0.624, 7.963], [6.348, 6.304, 8.837], [2.654, 2.004, 11.35], [3.268, 7.402, 12.306], [2.168, 0.381, 8.853], [7.698, 5.417, 8.832], [7.452, 9.45, 12.382], [2.006, 4.904, 10.184], [6.022, 1.762, 20.824], [6.402, 8.97, 18.298], [2.458, 8.507, 19.543], [1.125, 0.304, 25.842], [1.03, 5.034, 18.784], [5.12, 5.688, 20.744], [2.874, 6.702, 26.274], [2.874, 9.509, 26.214], [6.373, 9.511, 26.222], [6.376, 1.453, 26.273], [2.875, 4.26, 26.22], [6.304, 3.329, 22.512], [6.589, 0.47, 22.262], [-0.63, 2.98, 22.536], [8.115, 4.306, 24.266], [3.879, -0.02, 18.607], [8.124, 7.028, 24.458], [8.124, 0.306, 25.844], [4.623, 9.554, 24.261], [4.727, 2.855, 15.285], [2.908, 5.419, 19.524], [4.781, 9.605, 22.15], [9.652, 8.334, 22.556], [1.125, 5.554, 25.847], [8.141, 3.041, 20.565], [6.785, 0.817, 19.29], [8.114, 9.555, 24.26], [7.99, 8.547, 20.34], [6.373, 4.262, 26.228], [4.624, 4.306, 24.265], [4.626, 0.305, 25.846], [-0.666, 5.532, 22.394], [6.456, 7.181, 19.898], [4.864, 8.314, 20.542], [2.875, 1.45, 26.272], [-0.624, 2.891, 24.746], [-0.575, 2.132, 20.549], [1.194, 4.676, 22.204], [1.122, 4.302, 24.264], [1.325, 0.728, 20.206], [2.877, 8.14, 24.743], [1.126, 1.776, 24.455], [4.625, 7.027, 24.461], [1.122, 9.551, 24.259], [3.189, 7.102, 20.952], [9.638, 7.023, 21.042], [-0.627, 9.51, 26.212], [-0.624, 6.702, 26.272], [0.527, 6.525, 17.397], [9.332, 0.153, 14.255], [-0.625, 8.139, 24.742], [7.714, 6.044, 21.148], [6.375, 2.896, 24.749], [8.067, 9.589, 22.209], [6.376, 6.704, 26.275], [2.876, 2.891, 24.746], [4.376, 0.74, 21.162], [8.188, 4.305, 22.128], [-0.623, 1.451, 26.271], [8.124, 5.556, 25.85], [4.627, 1.778, 24.46], [6.441, 8.387, 22.627], [8.329, -0.304, 18.911], [4.626, 5.555, 25.85], [8.125, 1.779, 24.458], [-0.626, 4.26, 26.217], [2.297, 1.891, 16.157], [4.394, 4.216, 22.18], [0.748, 3.763, 20.454], [1.125, 7.025, 24.457], [2.767, 3.184, 22.596], [6.374, 8.145, 24.746], [4.678, 4.767, 18.957], [3.126, 8.395, 22.493], [4.623, 3.291, 20.334], [5.8, 3.874, 18.102], [0.497, 3.518, 17.776], [3.174, 3.299, 15.921], [9.506, 2.305, 16.018], [8.077, 0.11, 16.748], [-0.386, 2.362, 17.497], [9.714, 5.891, 19.246], [5.007, 9.823, 17.526], [1.347, 9.8, 19.221], [4.192, 8.7, 16.612], [7.619, 6.543, 18.312], [9.216, 6.797, 17.493], [1.132, 6.522, 20.932], [3.023, 5.677, 22.385], [3.344, 4.201, 17.49], [5.487, 0.62, 16.492], [8.482, 1.052, 15.367], [5.066, 6.43, 18.418], [2.365, 4.269, 14.834], [7.028, 1.669, 14.681], [4.638, 0.491, 14.028], [1.248, 10.145, 17.591], [8.809, 6.146, 16.016], [9.031, 0.36, 20.91], [9.595, 1.374, 18.598], [9.127, 8.529, 17.503], [-0.132, 8.99, 19.659], [5.375, 1.346, 14.968]]}, "run_times": ["melt and quench of 2 cells with the learned potential PET-MAD, 64 runs (175 atoms): 2,237 to 7,540 s each on 4 vCPUs (AMD EPYC, Intel Xeon).", "r²SCAN relaxation, 126 runs (175 atoms): 213 to 1,659 s each on 16 vCPUs (AMD EPYC, Intel Xeon).", "HSE06 single point, 3 runs (175 atoms): 982 to 1,616 s each on 16 vCPUs (AMD EPYC, Intel Xeon)."]}